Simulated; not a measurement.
{"formula": "KRh2P2", "space_group": "I4/mmm", "property": "plasma frequency and Fermi velocity", "method": {"name": "r²SCAN", "program": "The DFT code and BoltzTraP2 26.3.1", "known_error": "In our tests on 28 metals, its plasma frequencies missed the measured ones by 13% in the median and were mostly too high, most of all in the magnets Fe and FeSn, at 1.7 and 2.6 times the measured."}, "notes": ["BoltzTraP2 interpolated the bands from 525 irreducible k-points. The sums over the Fermi surface are at 300 K, without spin–orbit coupling. The plasma frequency is Drude's, unscreened. All electrons are taken to have one mean free path λ, which isn't calculated. Correlations that make electrons heavier are left out."], "values": {"plasma_frequency_eV": 3.52, "rms_fermi_velocity_1e5_m_per_s": 5.97, "resistivity_times_mean_free_path_1e-16_ohm_m2": 24.2, "lowest_plasma_frequency_eV": 0.98, "highest_plasma_frequency_eV": 4.26, "resistivity_times_mean_free_path_along_best_axis_1e-16_ohm_m2": 16.5, "resistivity_times_mean_free_path_along_worst_axis_1e-16_ohm_m2": 324}, "structure": {"cell": {"a": 3.902, "c": 13.153}, "sites": [["K", "2a", 0, 0, 0], ["Rh", "4d", 0, 0.5, 0.25], ["P", "4e", 0, 0, 0.3463]], "relaxed_in": "r²SCAN", "starting_structure": "a measured one from the Crystallography Open Database"}, "ground_state": {"method": "r²SCAN", "program": "dft", "energy_above_hull_meV_per_atom": 0, "magnetic_order": "none"}, "notes_on_the_results": {"notes": ["The plasma frequency is 4.26 eV in the ab plane and 0.98 along c, with a root mean square of 3.52. On their own k-mesh, these sums have 0.27 states per eV and atom at the Fermi level.", "The resistivity times λ is 16.5 × 10⁻¹⁶ Ω m² in the ab plane and 324 along c, with a harmonic mean of 24.2."]}, "run_times": {"this_property": ["r²SCAN single point with band energies, 4 runs (5 atoms, 400 k-points): from 9 s (bands at 87 k-points) to 19 s (bands at 320 k-points) on 4 vCPUs (AMD EPYC), summing to 54 s.", "r²SCAN single point with band energies (5 atoms, 400 k-points, bands at 525 k-points): 5 s on 16 vCPUs (AMD EPYC).", "BoltzTraP2, band interpolation and Boltzmann transport, 3 runs (5 atoms, 4 bands): from 4 s (87 irreducible k-points) to 5 s (525 irreducible k-points) on 4 vCPUs (AMD EPYC), summing to 14 s.", "Together these used 5.9 vCPU-minutes."]}}